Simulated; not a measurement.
{"formula": "LiPtAl2", "space_group": "Fm-3m", "property": "orbital make-up of the electronic states", "method": {"name": "r²SCAN, with Löwdin's projections of the states", "program": "our DFT code", "known_error": "In our tests on 61 crystals, our DFT code and VASP agreed within 0.05 eV on a centre and 1 point on a share nine times in ten, but another choice of orbitals often changes a share by 10 to 60% of itself, and typically moves a centre by 0.1 eV, or by 0.3 for an early metal's d and 0.7 for a metal's p."}, "notes": ["Our DFT code projects the states on free atoms' orbitals, made orthogonal by Löwdin's method, and our own script averages over energy, so counts and shares are approximate.", "A shell's centre is the mean energy of the middle 80% of its filled states, over all its element's atoms, and its marks are the means around their 10% and 90% points. Its count includes its share of the bonds, so a formally empty shell has one too.", "Energies are from the Fermi level, and states are counted down to −12 eV, or −17 for Al 3p. A shell may have gaps between its marks, so its centre is a mean and needn't be a level. Weight in a distant band can pull a mark far out, and the centre too.", "Densities of states are of both spins, and are converged to about 5%, except beside narrow peaks and in dips. Those at the Fermi level are averaged over about 0.1 eV, so beside a steep edge they take in its tail.", "The rest of the states lies in shells that aren't named, such as most elements' outer s, or in no orbital, as between the atoms. Most metals' empty p shells aren't projected on, so their neighbours' counts and shares take in part of that weight.", "These states are calculated without spin–orbit coupling, which would split Pt 5d."], "values": {"filled_shells": {"Pt 5d": {"electrons_per_atom": 9.0, "centre_eV": -4.49, "lower_mark_eV": -6.0, "upper_mark_eV": -2.7}, "Al 3p": {"electrons_per_atom": 2.4, "centre_eV": -3.9, "lower_mark_eV": -7.8, "upper_mark_eV": -0.7}}, "states_at_the_fermi_level_per_eV_per_atom": 0.23, "mean_states_per_eV_per_atom_in_ranges_from_the_fermi_level": {"−1.5 to 0 eV": 0.3, "−0.3 to 0 eV": 0.25, "0 to 0.3 eV": 0.22, "0 to 1.5 eV": 0.13}, "shares_at_the_fermi_level_percent": {"Al 3p": 67, "Pt 5d": 14, "the rest": 19}, "states_at_the_fermi_level_per_eV_per_atom_of_its_element": {"Pt 5d": 0.13, "Al 3p": 0.32}}, "structure": {"cell": {"a": 6.047}, "sites": [["Li", "4a", 0, 0, 0], ["Pt", "4b", 0.5, 0.5, 0.5], ["Al", "8c", 0.25, 0.25, 0.25]], "relaxed_in": "r²SCAN", "starting_structure": "a measured one from the Crystallography Open Database"}, "ground_state": {"method": "r²SCAN", "program": "our DFT code", "energy_above_hull_meV_per_atom": 0, "magnetic_order": "none"}, "notes_on_the_results": {"notes": ["Within 1.5 eV of the Fermi level the density of states, per eV and atom and averaged over about 0.1 eV, is highest (0.35) at −1.40 eV. Within 1.5 eV of the Fermi level it is lowest (0.068) at the upper end of that range."]}, "run_times": {"this_property": ["Our DFT code, r²SCAN single point with density of states (4 atoms, 10×10×10 k-mesh, 19×19×19 k-mesh for the density of states): 7 s on 4 vCPUs (AMD EPYC)."]}}